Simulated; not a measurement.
{"formula": "SrMgF4", "space_group": "Cmcm", "property": "elastic stiffness", "method": {"name": "r²SCAN, from the stresses under strains of about 1% with the atoms relaxed, at 0 K", "program": "dft", "known_error": "In our tests of r²SCAN on semiconductors and insulators without moments, the bulk modulus was typically 6% from the measured one (167 crystals), and the shear modulus 4%, mostly too high (57)."}, "notes": ["The constants are the independent ones, in Voigt's notation, with x along a and y in the plane of a and b.", "The first three moduli are a polycrystal's, as Hill's means of Reuss's and Voigt's bounds, and they give the sound speeds and the Debye temperature. The hydrostatic bulk modulus is a single crystal's, in the limit of zero pressure. The minimum conductivity is Cahill's estimate of what vibrations alone would carry in the same solid fully disordered, at high temperature, and isn't the crystal's.", "An elastically stable crystal can still have unstable vibrations.", "The remaining notes are on the crystal's structure and ground state.", "A real form can lie above another if it is made at high pressure or temperature. DFT can also misrank two forms, as r²SCAN puts rutile above anatase, and hcp Co above bcc.", "The gap of a halide in r²SCAN is typically 25 to 35% too narrow, by our tests."], "caution": "The crystal's structure or ground state is in some doubt; see the notes after the results.", "structure": {"cell": {"a": 4.031, "b": 14.581, "c": 5.511}, "sites": [["Sr", "4c", 0, 0.3358, 0.25], ["Mg", "4c", 0, 0.0904, 0.25], ["F", "4a", 0, 0, 0], ["F", "4c", 0, 0.6, 0.25], ["F", "8f", 0, 0.1873, 0.0014]], "relaxed_in": "r²SCAN", "starting_structure": "a calculated one from the Materials Project"}, "values": {"bulk_modulus_GPa": 58.6, "shear_modulus_GPa": 34.2, "young_modulus_GPa": 85.9, "poisson_ratio": 0.26, "elastically_stable": true, "elastic_constants_GPa": {"C11": 163, "C12": 19.1, "C13": 60.3, "C22": 72.6, "C23": 24.9, "C33": 131, "C44": 17.0, "C55": 60.9, "C66": 25.4}, "density_g_per_cm3": 3.85, "hydrostatic_bulk_modulus_GPa": 53.2, "bulk_modulus_bounds_GPa": [53.2, 63.9], "shear_modulus_bounds_GPa": [30.2, 38.2], "universal_anisotropy_index": 1.5, "bulk_over_shear_modulus": 1.71, "young_moduli_along_x_y_z_GPa": [135, 67.4, 104], "linear_compressibilities_along_x_y_z_per_TPa": [3.33, 11.6, 3.9], "longitudinal_sound_speed_km_per_s": 5.2, "transverse_sound_speed_km_per_s": 2.98, "mean_sound_speed_km_per_s": 3.31, "debye_temperature_K": 414, "minimum_lattice_thermal_conductivity_W_per_m_K": 1.1}, "measured": ["Measured: density 3.9 g/cm³ (X-ray density, X-ray powder diffraction)."], "ground_state": {"method": "r²SCAN", "program": "dft", "energy_above_hull_meV_per_atom": 54, "magnetic_order": "none"}, "notes_on_the_results": {"notes": ["The remaining notes are on the crystal's structure and ground state.", "Another structure of this formula, a measured one (COD 2012071) in space group P2_1, lies 38 meV per atom below the crystal."]}, "run_times": {"this_property": ["r²SCAN relaxation in a fixed cell for the elastic constants, 7 runs (12 atoms, 144 k-points): from 10 s to 13 s (both of those: 4 steps) on 16 vCPUs (AMD EPYC), summing to 83 s."]}}